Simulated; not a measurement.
{"title": "The residual resistivity of NiAl (CsCl type) with Ga on sites of Al, 6.1 for each 100 of all its sites, which is 12% of its Al sites", "composition, at.%": {"Ni": 50.0, "Al": 43.9, "Ga": 6.1}, "the perfect crystal": "NiAl (CsCl type), Pm-3m (221)", "series": ["The residual resistivity of NiAl (CsCl type) with Ga on sites of Al", "The residual resistivity of NiAl (CsCl type) with defects, about 6 for each 100 of all the crystal's sites", "The residual resistivity of aluminides with Ga on sites of Al, about 6 for each 100 of all the crystal's sites"], "method": "The Kubo–Greenwood formula, summed by our own script on the levels and velocities of plane-wave PAW DFT in VASP 6.6.1, in r²SCAN, PBEsol and LDA, all on structures that PBEsol relaxed at 400 eV on 2×2×2 k-points. Each method has one self-consistent run on each cell, on 8 other inequivalent k-points, at 400 eV, with a Gaussian smearing of 0.1 eV and the PBE PAW datasets Al, Ni and Ga. These cells have no spin, since PBEsol, begun with parallel moments, had kept none over 0.15 μB by the end of its relaxation, though its iterations can lose weak ones. A periodic cell conducts perfectly by itself, so each one's conductivity, as a mean over directions, was summed with an added scattering rate η of 0.1 to 0.5 eV (a Lorentzian's half width), and fitted to 1/(ρ + aη) + cη. The result is the cells' mean ρ, and the extrapolation is our own. The atoms are at rest, so it leaves out phonons, as well as grain boundaries, surfaces, spin–orbit coupling and localisation beyond the cell.", "structures found by": "Three supercells of different shapes each had 106 Ni and 106 Al sites. In each, 13 random Al atoms were replaced by Ga. Each cell was shaken and relaxed on the learned potential PET-MAD, and PBEsol then relaxed its atoms and its cell. The disorder is frozen in, and wasn't annealed. We didn't calculate whether the crystal would hold so much, or would hold it in this form, so a real film may instead have other defects, clusters or a second phase.", "our tests": "We compared about 680 of our results with about 3 defects for each 100 sites, in PBEsol, with the dilute limit by another method and program, which they needn't match exactly. In hosts with ample carriers, about 530 defects with no spin gave a median of 0.99 times that limit, with four fifths between 0.78 and 1.22 times, and all between 0.3 and 2.5. Another 70 weak scatterers, whose limit is under 5 µΩ·cm, gave 0.8 to 2.3 times, and 34 that were run with spin 0.2 to 1.9. In semimetals and other hosts with few carriers, 46 gave 0.1 to 3.3 times. That leaves out the cases that we call unresolved and ten whose guests lay in another place, and no larger amount was compared. The functionals share these errors, so their spread is no bound on them.", "lab check": "This method narrowly passed its lab check on crystals. r²SCAN (or PBEsol, for three with moments) was off by a factor of 1.32 on average, where our limit for passing is 1.35, against the measured residual resistivities of 21 crystals with 2 to 26% of vacancies or solutes. It gave 0.6 to 1.3 times the measured value, but 3.5 times for one nitride whose perfect crystal is unstable. It put in the right order all ten pairs that differ only in amount, and whose measured values differ by over 20%. None had interstitials or exchanged atoms, and none was of NiAl, TiN, Ru, Mo, Rh or Ir.", "doubts": ["Some of these results are doubtful; see the notes after them."], "the methods' range, as % of their mean": 5, "each element's rough share of the states at the Fermi level within the atoms' spheres, in r²SCAN, %": {"Ni": 88, "Al": 8, "Ga": 3}, "the first cell": {"vectors, Å": [[-0.001, -11.469, 5.724], [2.866, -5.732, -11.443], [14.33, 2.868, 2.861]], "atoms, Å": [["Al", 4.3, -10.03, -7.15], ["Al", 4.31, -15.76, -4.29], ["Al", 4.29, -12.9, -4.28], ["Al", 4.3, -12.9, -1.42], ["Al", 4.3, -10.03, -4.29], ["Al", 4.3, -10.04, -1.43], ["Al", 4.31, -10.04, 1.43], ["Al", 4.3, -10.04, 4.29], ["Al", 4.3, -7.16, -7.15], ["Al", 4.3, -7.17, -4.29], ["Al", 4.3, -7.17, -1.44], ["Al", 4.3, -7.17, 4.29], ["Al", 4.3, -4.3, -7.15], ["Al", 4.29, -4.3, -4.29], ["Al", 4.3, -4.3, -1.44], ["Al", 7.16, -10.03, -7.14], ["Al", 4.29, -12.9, 1.43], ["Al", 4.3, -1.43, -1.43], ["Al", 4.31, -1.42, 1.43], ["Al", 7.16, -15.77, -4.29], ["Al", 7.16, -12.9, -1.43], ["Al", 7.16, -10.03, -4.29], ["Al", 7.16, -10.03, -1.43], ["Al", 7.17, -10.02, 1.43], ["Al", 7.16, -10.04, 4.29], ["Al", 7.16, -7.17, -7.15], ["Al", 7.16, -7.18, -4.29], ["Al", 7.16, -7.17, -1.43], ["Al", 7.17, -7.17, 1.42], ["Al", 10.04, -12.9, -4.28], ["Al", 7.16, -4.3, -7.16], ["Al", 7.16, -4.3, -1.42], ["Al", 7.17, -4.3, 1.43], ["Al", 10.03, -10.03, -7.15], ["Al", 7.16, -1.44, -1.42], ["Al", 7.17, -1.43, 1.43], ["Al", 10.03, -7.16, -7.15], ["Al", 7.17, 1.43, 1.43], ["Al", 10.02, -12.91, -1.43], ["Al", 10.03, -10.03, -4.3], ["Al", 10.03, -10.03, 1.43], ["Al", 10.03, -7.17, -4.29], ["Al", 10.03, -7.16, -1.43], ["Al", 10.03, -7.17, 1.43], ["Al", 10.04, -7.16, 4.29], ["Al", 12.9, -12.9, -4.29], ["Al", 10.03, -4.3, -7.15], ["Al", 10.04, -4.3, -4.29], ["Al", 10.03, -4.31, -1.43], ["Al", 10.03, -4.3, 1.43], ["Al", 10.03, -4.3, 4.29], ["Al", 10.04, -1.43, -4.3], ["Al", 10.03, -1.43, 1.44], ["Al", 12.9, -7.16, -7.15], ["Al", 10.03, 1.44, 1.44], ["Al", 12.89, -12.9, -1.43], ["Al", 12.89, -10.04, -4.29], ["Al", 12.9, -10.03, -1.43], ["Al", 12.9, -10.04, 1.43], ["Al", 12.9, -10.03, 4.29], ["Al", 12.89, -7.17, -4.29], ["Al", 12.9, -7.17, -1.43], ["Al", 12.9, -7.17, 1.43], ["Al", 12.89, -7.16, 4.29], ["Al", 12.9, -7.17, 7.15], ["Al", 12.89, -4.3, -7.15], ["Al", 12.9, -4.3, -4.29], ["Al", 12.9, -4.3, -1.43], ["Al", 12.9, -4.3, 1.43], ["Al", 12.89, -4.3, 4.29], ["Al", 15.75, -10.03, -4.29], ["Al", 12.9, -1.43, -4.29], ["Al", 12.9, -1.43, -1.43], ["Al", 12.89, -1.43, 1.43], ["Al", 12.89, -1.44, 4.29], ["Al", 12.89, 1.43, 1.43], ["Al", 15.75, -4.31, -7.15], ["Al", 15.76, -10.02, -1.43], ["Al", 15.76, -10.03, 1.43], ["Al", 1.43, -12.91, 1.43], ["Al", 15.76, -7.16, -4.29], ["Al", 15.76, -7.16, -1.43], ["Al", 1.43, -10.03, -1.44], ["Al", 1.43, -10.04, 4.3], ["Al", 15.76, -4.3, -4.29], ["Al", 15.76, -4.3, -1.43], ["Al", 1.43, -7.17, -1.43], ["Al", 1.43, -7.16, 1.42], ["Al", 15.76, -1.43, -4.28], ["Al", 1.43, -4.3, -4.29], ["Al", 1.43, -4.3, -1.43], ["Al", 1.42, -4.31, 1.43], ["Al", 1.43, -1.44, -1.44], ["Ni", 14.33, -2.87, 5.72], ["Ni", 14.33, -8.6, 8.58], ["Ni", 2.86, -14.33, -5.72], ["Ni", 2.87, -14.33, -2.85], ["Ni", 2.86, -11.46, -5.72], ["Ni", 2.86, -11.47, -2.86], ["Ni", 2.86, -11.47, 0.0], ["Ni", 2.86, -11.47, 2.86], ["Ni", 2.86, -8.6, -8.58], ["Ni", 2.87, -8.6, -5.72], ["Ni", 2.86, -8.6, -2.86], ["Ni", 2.86, -8.6, 0.0], ["Ni", 2.87, -8.61, 2.87], ["Ni", 2.87, -5.73, -8.58], ["Ni", 2.86, -5.73, -5.72], ["Ni", 2.87, -5.73, -2.86], ["Ni", 2.87, -5.73, 0.0], ["Ni", 2.87, -5.73, 2.86], ["Ni", 2.86, -2.87, -5.72], ["Ni", 2.86, -2.87, -2.86], ["Ni", 2.87, -2.87, -0.01], ["Ni", 2.87, 0.0, 0.0], ["Ni", 5.73, -14.34, -5.72], ["Ni", 5.73, -14.33, -2.86], ["Ni", 5.73, -11.46, -5.72], ["Ni", 5.73, -11.46, -2.85], ["Ni", 5.73, -11.46, 0.0], ["Ni", 5.73, -11.47, 2.87], ["Ni", 5.73, -8.59, -8.58], ["Ni", 5.73, -8.6, -5.72], ["Ni", 5.73, -8.6, -2.86], ["Ni", 5.73, -8.6, 0.0], ["Ni", 5.73, -8.61, 2.86], ["Ni", 5.73, -8.61, 5.72], ["Ni", 5.73, -5.73, -8.58], ["Ni", 5.73, -5.74, -5.73], ["Ni", 5.73, -5.74, -2.86], ["Ni", 5.73, -5.73, 0.0], ["Ni", 5.73, -5.73, 2.86], ["Ni", 5.73, -2.87, -5.72], ["Ni", 5.73, -2.87, -2.86], ["Ni", 5.73, -2.86, 0.0], ["Ni", 5.74, -2.86, 2.86], ["Ni", 5.73, 0.0, 0.0], ["Ni", 8.6, -14.34, -2.86], ["Ni", 8.6, -11.46, -5.72], ["Ni", 8.6, -11.47, -2.86], ["Ni", 8.6, -11.46, 0.0], ["Ni", 8.6, -11.46, 2.87], ["Ni", 8.6, -8.6, -5.72], ["Ni", 8.6, -8.6, -2.86], ["Ni", 8.6, -8.6, 0.0], ["Ni", 8.6, -8.59, 2.86], ["Ni", 8.6, -8.6, 5.73], ["Ni", 8.6, -5.73, -8.58], ["Ni", 8.6, -5.74, -5.73], ["Ni", 8.6, -5.74, -2.86], ["Ni", 8.6, -5.73, 0.0], ["Ni", 8.6, -5.73, 2.86], ["Ni", 8.6, -2.87, -5.72], ["Ni", 8.59, -2.87, -2.87], ["Ni", 8.6, -2.87, 0.0], ["Ni", 8.6, -2.87, 2.86], ["Ni", 8.6, 0.0, 0.0], ["Ni", 11.46, -14.34, -2.86], ["Ni", 11.46, -11.46, -5.72], ["Ni", 11.46, -11.47, -2.86], ["Ni", 11.46, -11.47, 0.0], ["Ni", 11.46, -11.47, 2.86], ["Ni", 11.46, -8.6, -5.72], ["Ni", 11.47, -8.6, -2.86], ["Ni", 11.47, -8.6, 0.0], ["Ni", 11.47, -8.6, 2.86], ["Ni", 11.47, -8.6, 5.73], ["Ni", 11.46, -5.73, -8.58], ["Ni", 11.46, -5.73, -5.72], ["Ni", 11.46, -5.73, -2.86], ["Ni", 11.47, -5.73, 0.0], ["Ni", 11.47, -5.73, 2.86], ["Ni", 11.46, -5.73, 5.72], ["Ni", 11.46, -2.87, -5.72], ["Ni", 11.47, -2.87, -2.87], ["Ni", 11.47, -2.87, 0.0], ["Ni", 11.46, -2.87, 2.86], ["Ni", 11.46, 0.0, 0.0], ["Ni", 11.46, 0.0, 2.86], ["Ni", 14.33, -14.34, -2.86], ["Ni", 14.33, -11.46, -2.86], ["Ni", 14.33, -11.47, 0.0], ["Ni", 14.33, -11.47, 2.86], ["Ni", 14.33, -8.6, -5.72], ["Ni", 14.33, -8.6, -2.86], ["Ni", 14.33, -8.6, 0.0], ["Ni", 14.33, -8.6, 2.86], ["Ni", 14.33, -8.6, 5.72], ["Ni", 14.33, -5.73, -5.72], ["Ni", 14.33, -5.73, -2.86], ["Ni", 14.33, -5.73, 0.0], ["Ni", 14.33, -5.73, 2.86], ["Ni", 14.32, -5.73, 5.72], ["Ni", 14.33, -2.87, -5.72], ["Ni", 14.33, -2.87, -2.86], ["Ni", 14.33, -2.87, 0.0], ["Ni", 14.33, -2.87, 2.86], ["Ni", 14.33, 0.0, 0.0], ["Ni", 14.32, 0.0, 2.86], ["Ga", 4.3, -7.18, 1.43], ["Ga", 4.3, -4.28, 1.43], ["Ga", 7.16, -12.9, -4.29], ["Ga", 7.16, -7.16, 4.29], ["Ga", 7.16, -4.32, -4.29], ["Ga", 7.17, -12.88, 1.44], ["Ga", 10.03, -10.03, -1.43], ["Ga", 10.03, -10.02, 4.29], ["Ga", 10.03, -1.45, -1.43], ["Ga", 15.76, -12.9, -1.43], ["Ga", 1.43, -10.03, 1.43], ["Ga", 4.3, -12.9, -7.15], ["Ga", 4.3, -7.17, -10.01]]}, "notes_on_the_results": {"doubts": ["In r²SCAN, PBEsol and LDA a higher range of η moves the value by over 20%.", "The perfect crystal should give zero, but gives 0.31 µΩ·cm in r²SCAN, 0.32 µΩ·cm in PBEsol and 0.29 µΩ·cm in LDA, as the fit can take low transitions between a crystal's own bands for scattering. So the method may not resolve this value, which could be much too high."]}, "run_times": ["relaxations with the learned potential PET-MAD, and not DFT, 4 runs (212 atoms): 21 to 32 s each on 4 vCPUs (AMD EPYC).", "PBEsol test for moments, in VASP, 4 runs (212 atoms): 1,021 to 2,059 s each on 32 vCPUs (AMD EPYC, Intel Xeon).", "PBEsol relaxation, in VASP, 4 runs (212 atoms): 376 to 552 s each on 32 vCPUs (AMD EPYC, Intel Xeon).", "r²SCAN single point with optical matrix elements, in VASP, 6 runs (212 atoms): 1,752 to 4,125 s each on 32 vCPUs (AMD EPYC, Intel Xeon).", "PBEsol single point with optical matrix elements, in VASP, 6 runs (212 atoms): 1,692 to 4,059 s each on 32 vCPUs (AMD EPYC, Intel Xeon).", "LDA single point with optical matrix elements, in VASP, 6 runs (212 atoms): 1,559 to 3,003 s each on 32 vCPUs (AMD EPYC, Intel Xeon)."]}